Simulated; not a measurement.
{"formula": "BaTe3S6", "space_group": "Cmc2_1", "property": "band gap", "method": {"name": "HSE06, without phonons or spin–orbit coupling, but for the values that name the coupling", "program": "dft", "known_error": "In our tests on 150 semiconductors to which it gave 1 to 4 eV, HSE06 missed the measured gap by 0.3 eV on average, and was up to about 1 eV too narrow in ionic ones."}, "notes": ["HSE06's band edges were sought on its k-mesh, at points where the ground state's bands lie at or near their edges, and where its own levels pointed to a narrower gap. So a place that symmetry doesn't fix is usually taken from those bands, and is only rough.", "The change that spin–orbit coupling makes to the gap is from HSE06 made self-consistent with it.", "In our tests on 16 gaps under 4 eV, HSE06 with the coupling was 0.2 eV narrower than measured on average, and it can be 1 eV narrower in an ionic crystal.", "Coordinates of k are in the reciprocal axes of the conventional cell."], "structure": {"cell": {"a": 10.382, "b": 14.896, "c": 7.028}, "sites": [["Ba", "4a", 0, 0.2302, 0], ["Te", "4a", 0, 0.0494, 0.3922], ["Te", "8b", 0.1697, 0.4245, 0.6706], ["S", "4a", 0, 0.3191, 0.5324], ["S", "4a", 0, 0.4393, 0.9511], ["S", "8b", 0.1717, 0.0639, 0.85], ["S", "8b", 0.2163, 0.1906, 0.3269]], "relaxed_in": "r²SCAN+rVV10", "starting_structure": "a calculated one from the Alexandria database"}, "values": {"band_gap_eV": 1.08, "gap_type": "indirect", "valence_top_at": "near k = (0, 0.44, 0)", "conduction_bottom_at": "near k = (0.41, 0, 0)", "least_direct_gap_eV": 1.28, "least_direct_gap_at": "near k = (0.41, 0, 0)", "band_gap_with_spin_orbit_eV": 0.95, "least_direct_gap_with_spin_orbit_eV": 1.19}, "ground_state": {"method": "r²SCAN+rVV10", "program": "dft", "energy_above_hull_meV_per_atom": 67, "band_gap_eV": 0.69, "band_gap_with_spin_orbit_eV": 0.59, "magnetic_order": "none"}, "run_times": {"this_property": ["HSE06 single point with band energies (20 atoms, 36 k-points, bands at 6 k-points): 32 s on 32 vCPUs (AMD EPYC).", "HSE06 single point with band energies (20 atoms, 8 k-points, bands at 2 k-points): 22 s on 16 vCPUs (AMD EPYC).", "HSE06+SOC single point with band energies (20 atoms, 8 k-points, bands at 2 k-points): 80 s on 32 vCPUs (AMD EPYC).", "Together these used 66 vCPU-minutes."]}}